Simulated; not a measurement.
{"formula": "TiW7", "space_group": "Im-3m", "property": "phonon-limited electrical resistivity", "method": {"name": "Harmonic phonons and their coupling to the electrons by linear response in PBEsol, with spin–orbit coupling, and then the Boltzmann equation, whose result our own script scales to the converged plasma energy", "program": "dft", "known_error": "In our tests on 16 heavy metals it gave 0.6 to 1.3 times the measured resistivities, and typically 0.85 times."}, "notes": ["The resistivity is the ordered model's. Scattering by disorder is left out, and can far outweigh the phonons', so the disordered alloy's may be many times higher.", "The mesh of phonons stands for a supercell 16 Å wide. The electrons' smearing of 0.4 eV, with which the phonons were calculated, can hide a weak charge-density wave.", "The wire is a square one along an edge of the cubic cell, whose walls scatter every electron diffusely. Wires in other directions may differ: in our two tests on cubic metals, they gave up to 7% more in NiAl, and about twice as much in ReO₃.", "In our tests on 19 superconductors, which were without spin–orbit coupling, λ in PBEsol missed the value inferred from experiment by a factor of 1.4 on average.", "It's in PBEsol since the DFT code's linear response in r²SCAN doesn't take spin–orbit coupling."], "caution": "Some of these results are doubtful; see the notes after them.", "structure": {"cell": {"a": 6.325}, "sites": [["Ti", "2a", 0, 0, 0], ["W", "6b", 0, 0.5, 0.5], ["W", "8c", 0.25, 0.25, 0.25]], "relaxed_in": "r²SCAN", "starting_structure": "an ordered model of a disordered alloy, made by putting other elements into a structure from the Materials Project or the Crystallography Open Database and relaxing it with the learned potential PET-OMat"}, "values": {"resistivity_300K_microohm_cm": 6.2, "resistivity_rise_300K_percent_per_K": 0.37, "resistivity_77K_microohm_cm": 0.79, "resistivity_of_8nm_wire_along_best_of_three_axes_300K_microohm_cm": 26, "current_weighted_mean_free_path_300K_nm": 24, "drude_lifetime_300K_fs": 26, "electronic_thermal_conductivity_by_wiedemann_franz_300K_W_per_m_K": 120, "plasma_energy_eV": 5.5, "root_mean_square_fermi_speed_1e6_m_per_s": 0.71, "states_of_both_spins_at_fermi_level_per_eV_per_atom": 0.36, "electron_phonon_coupling_lambda": 0.17, "transport_electron_phonon_coupling": 0.17, "phonon_energy_below_which_half_of_the_transport_coupling_lies_meV": 20, "phonon_energy_below_which_half_of_the_resistivity_at_77K_lies_meV": 19}, "ground_state": {"method": "r²SCAN", "program": "dft", "energy_above_hull_meV_per_atom": 7, "magnetic_order": "none"}, "notes_on_the_results": {"notes": ["The values aren't for the structure given, but for the one to which it relaxes again in PBEsol without spin–orbit coupling, where its volume is 1.4% smaller.", "In μΩ cm, the resistivity is 1207 times the transport coupling, λ_tr, over the square of the plasma energy in eV, times 0.94 for how fully 300 K excites the phonons, and times 0.99 for the rest: the current favours the states that scatter least, and the bands change within kT of the Fermi level. The rise with temperature and the value at 77 K are by Ziman's formula, which at 77 K lay 10 to 80% above the full Boltzmann equation in our tests.", "The mean free path isn't scaled to the converged plasma energy, and its convergence with the mesh for the Fermi surface wasn't checked. With an eighth of the points on the mesh for the Fermi surface, the resistivity comes out 7% lower, and the wire's differs by 4%. That is usually mostly the coarser mesh's own error, and no error bar. The full mesh's density of states is within 3% of the converged one. The phonons' own mesh wasn't refined. The phonons were calculated directly at none of the wavevectors that would double the primitive cell, so an instability there could be missed.", "The remaining notes are on the crystal's structure and ground state.", "The crystal lies 7 meV per atom above another structure of this formula, one from OQMD in space group P4/mmm."]}, "run_times": {"this_property": ["PBEsol single point, 2 runs (8 atoms): 5 s (5×5×5 k-mesh) and 6 s (9×9×9 k-mesh) on 4 vCPUs (AMD EPYC).", "PBEsol relaxation (8 atoms, 7×7×7 k-mesh, 4 steps): 6 s on 4 vCPUs (AMD EPYC).", "PBEsol+SOC DFPT electron–phonon coupling with its ground state, Boltzmann resistivity and Eliashberg equations (8 atoms, 6×6×6 k-mesh, 3×3×3 q-mesh, 16×16×16 fine k- and q-mesh): 16 h on 60 vCPUs (Intel Xeon).", "Together these used 956 vCPU-hours."]}}